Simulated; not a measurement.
{"formula": "C3H9IN6O", "space_group": "P-1", "property": "Bader charges", "method": {"name": "r²SCAN+rVV10, with Bader's analysis of the density", "program": "our DFT code", "known_error": "In our tests on over 100 crystals, our DFT code's and VASP's mean charges of an element differed by 0.01 e in the median, and by about 0.3 e at most, in perchlorates, where our DFT code's match a calculation with all the electrons."}, "notes": ["Sites are numbered by element in the order of the structure's list, and are given only where an element's atoms differ by 0.05 e or more.", "A Bader charge is not an oxidation state: in a salt it's usually smaller, and in an alloy it also counts how the atoms share the space.", "Our own script averages the atoms' charges, and gives any maximum of the density on a bond between two like atoms of a non-metal or metalloid to those atoms.", "The values leave out spin–orbit coupling.", "The remaining notes are on the crystal's structure and ground state.", "In a crystal of molecules, the gap in r²SCAN+rVV10 was typically 35 to 45% narrower than by G₀W₀ in our tests.", "With spin–orbit coupling a gap in r²SCAN+rVV10 is usually too narrow, so it needn't be nearer the real one than the gap without."], "values": {"mean_charges_e": {"C": 1.76, "H": 0.52, "O": -1.23, "N": -1.33, "I": -0.72}, "charges_of_unlike_sites_e": {"C1": 1.78, "C2": 1.79, "C3": 1.71, "H1": 0.56, "H2": 0.52, "H3": 0.47, "H4": 0.47, "H5": 0.6, "H6": 0.59, "H7": 0.47, "H8": 0.46, "H9": 0.51, "N1": -1.38, "N2": -1.33, "N3": -1.31, "N4": -1.3, "N5": -1.31, "N6": -1.33}, "mean_basin_volumes_Å3": {"C": 4.5, "H": 3.0, "O": 20.5, "N": 15.6, "I": 53.6}}, "structure": {"cell": {"a": 6.355, "b": 6.655, "c": 11.077, "alpha": 106.44, "beta": 95.16, "gamma": 108.7}, "sites": [["C", "2i", 0.0403, 0.3305, 0.1328], ["C", "2i", 0.2021, 0.1038, 0.2057], ["C", "2i", 0.2941, 0.2072, 0.0331], ["H", "2i", 0.0266, 0.7628, 0.707], ["H", "2i", 0.1174, 0.4752, 0.917], ["H", "2i", 0.1362, 0.0158, 0.3641], ["H", "2i", 0.1832, 0.5451, 0.7801], ["H", "2i", 0.2228, 0.595, 0.5574], ["H", "2i", 0.2725, 0.8487, 0.5768], ["H", "2i", 0.3246, 0.9151, 0.2873], ["H", "2i", 0.3896, 0.2705, 0.8729], ["H", "2i", 0.5105, 0.1026, 0.9272], ["O", "2i", 0.1661, 0.7156, 0.5873], ["N", "2i", 0.0609, 0.2215, 0.2178], ["N", "2i", 0.0996, 0.5586, 0.8539], ["N", "2i", 0.1544, 0.3239, 0.0381], ["N", "2i", 0.2114, -0.0065, 0.2873], ["N", "2i", 0.3218, 0.0944, 0.1137], ["N", "2i", 0.414, 0.2014, 0.9411], ["I", "2i", 0.3995, 0.2897, 0.6314]], "relaxed_in": "r²SCAN+rVV10", "starting_structure": "a measured one from the Crystallography Open Database"}, "ground_state": {"method": "r²SCAN+rVV10", "program": "our DFT code", "energy_above_hull_meV_per_atom": 26, "magnetic_order": "none"}, "notes_on_the_results": {"notes": ["The remaining notes are on the crystal's structure and ground state.", "Its volume ends 5% smaller than in the measured structure from which it began. The calculation leaves out thermal and zero-point expansion."]}, "run_times": {"this_property": ["Our DFT code, r²SCAN+rVV10 single point with Bader charges (40 atoms, 108 k-points): 18 s on 16 vCPUs (AMD EPYC)."]}}